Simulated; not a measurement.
{"formula": "VCr4Al", "space_group": "P4/mmm", "property": "magnetic moments under pressure", "method": {"name": "r²SCAN, from cells of slightly less and more volume with the shape and atoms relaxed, at 0 K", "program": "dft", "known_error": "In our tests of r²SCAN on three strongly magnetic metals, the net moment's fall with pressure was within 12% of the measured one in two of them, but three times too small in YFe₂, and in 29 crystals whose d ln m/d ln V was 1 or more, another meta-GGA found no magnetic order in half, and typically differed by a factor of two in the rest."}, "notes": ["r²SCAN can give V, Cr or Mn moments that are too large, or that the real metal lacks, and may then make it far too soft. In one test, on ten metals in which a third or more of the atoms were of those elements and had at least 1 μB, three bulk moduli were 24 to 43% below the measured ones, and the rest within 18%.", "The remaining notes are on the crystal's structure and ground state.", "r²SCAN puts the magnetic metals Cr, Fe and Co too low in energy beside many of their compounds, so one that has been made can seem unstable, most of all where that element is among its competing phases.", "r²SCAN can give a metal moments that are too large, or that the real one lacks, and can choose the wrong order.", "r²SCAN's large moments on Cr made several metals' volumes over 5% too large in our tests."], "structure": {"cell": {"a": 2.98, "c": 8.987}, "sites": [["V", "1a", 0, 0, 0], ["Cr", "2g", 0, 0, 0.3234], ["Cr", "2h", 0.5, 0.5, 0.1686], ["Al", "1d", 0.5, 0.5, 0.5]], "relaxed_in": "r²SCAN", "starting_structure": "a calculated one from the Alexandria database"}, "values": {"log_moment_slope_with_log_volume": 1.89, "hydrostatic_bulk_modulus_GPa": 114}, "ground_state": {"method": "r²SCAN", "program": "dft", "energy_above_hull_meV_per_atom": 65, "magnetic_order": "ferrimagnetic"}, "notes_on_the_results": {"notes": ["With 2% less and more volume (steps of 0.02 in ln V), and the shape and atoms relaxed, in the same magnetic order, the pressure changes by +2.36 and −2.19 GPa, which is a bulk modulus of 114 GPa. Each 1% of volume changes a by 0.31% and c by 0.37%.", "The integral of the spin density's size, which is 2.01 μB per atom, changes by −3.90% when squeezed and by +3.68% when stretched, so d ln m/d ln V is 1.89. The net moment changes by −0.059 and +0.048 μB per formula unit."]}, "run_times": {"this_property": ["r²SCAN relaxation in a fixed cell, 5 runs (6 atoms, 1,152 k-points, spin-polarised): from 13 s (1 step) to 29 s (4 steps) on 16 vCPUs (Intel Xeon), summing to 97 s."]}}